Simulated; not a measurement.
{"formula": "SmMn2Si2", "space_group": "I4/mmm", "property": "surface energy and work function", "of": {"face": "(1 0 1)", "termination": "half a plane of Sm, with Mn at 0.95 Å beneath it as cut"}, "method": {"name": "r²SCAN on a slab", "program": "our DFT code", "known_error": "In our r²SCAN tests on four faces of Fe and Ni, work functions were 0.25 to 1.0 eV too low, and Fe's mean surface energy matched measurement; other magnets' are untested."}, "notes": ["The slab was started in the crystal's magnetic order, and no other was tried at the face.", "The surface stress is rough: in our test on one face of a metal, it went from 0.8 to 1.9 N/m with the mesh and the thickness.", "The moments are sizes, for each element's outermost atoms, however deep those lie. Each is within a sphere whose radius is about 0.4 of its atom's shortest bond, so a change in that bond at the face changes the value by that alone.", "The cut leaves half of one plane on each side, and a face that ends in a whole plane can have very different values.", "The cut breaks 17.5 Sm–Mn (3.31 Å), 17.5 Sm–Si (3.13 Å), 8.8 Mn–Mn (2.88 Å) and 8.8 Mn–Si (2.47 Å) bonds per nm², for the two new faces together.", "The slab is bare and stoichiometric. A learned potential (PET-OMat) chose its cut and starting positions, from which r²SCAN relaxed it. A reconstruction may have been missed, and no other thickness was tried.", "The remaining notes are on the crystal's structure and ground state.", "Sm is calculated as trivalent, with its 4f electrons held in the core, so their moment and levels are left out. Its PAW file is pslibrary's, regenerated with an added f projector that was set by agreement with VASP.", "r²SCAN can give a metal moments that are too large, or that the real one lacks, and can choose the wrong order.", "r²SCAN's large moments on Mn made several metals' volumes over 5% too large in our tests."], "values": {"surface_energy_J_per_m2": 1.7, "work_function_eV": 3.17, "tensile_surface_stress_averaged_over_directions_N_per_m": 0.1, "outer_atoms_move_out_from_slab_middle_A": {"Sm": -0.27}, "moment_within_spheres_of_topmost_atoms_μB": {"Mn": 3.65}, "their_moment_within_spheres_in_the_crystal_μB": {"Mn": 3.35}}, "structure": {"cell": {"a": 4.08, "c": 10.419}, "sites": [["Sm", "2a", 0, 0, 0], ["Mn", "4d", 0, 0.5, 0.25], ["Si", "4e", 0, 0, 0.3836]], "relaxed_in": "r²SCAN", "starting_structure": "a calculated one from the Materials Project", "slab": {"atoms": 30, "thickness_A": 11.4, "surface_cell": {"a": 4.08, "b": 11.19, "gamma": 90.0}}}, "ground_state": {"method": "r²SCAN", "program": "our DFT code", "energy_above_hull_meV_per_atom": 0, "magnetic_order_without_4f_moments": "antiferromagnetic"}, "notes_on_the_results": {"notes": ["Another cut of this face gives 1.71 J/m², as the mean of its two sides."]}, "run_times": {"this_property": ["The learned potential PET-OMat, first guess at the structure, which DFT may not use (5 atoms): 10 s on 4 vCPUs (AMD EPYC).", "The learned potential PET-OMat, screening and relaxations of candidate slabs, 3 runs (at most 96 atoms): from 24 s (1 face) to 1.9 min (12 faces) on 16 vCPUs, summing to 3.0 min.", "Our DFT code, r²SCAN relaxation in a fixed cell, 5 runs (spin-polarised, cell with vacuum): from 24 s (10 atoms, 81 k-points, 4 steps) to 2.1 min (30 atoms, 36 k-points, 5 steps) on 16 vCPUs (AMD EPYC), summing to 5.1 min.", "Our DFT code, r²SCAN single point, 10 runs (spin-polarised): from 31 s (20 atoms, 100 k-points, cell with vacuum) to 4.8 min (30 atoms, 70 k-points, cell with vacuum) on 16 vCPUs (AMD EPYC), summing to 13 min.", "Together these used 5.7 vCPU-hours.", "These runs were for 5 cuts of its faces together."]}}